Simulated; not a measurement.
{"formula": "Pb2ZrTiO6", "space_group": "P4mm", "property": "spin–orbit splittings at the band edges", "method": {"name": "r²SCAN with spin–orbit coupling", "program": "dft", "known_error": "In our tests on 11 semiconductors with no atom heavier than tellurium, r²SCAN's split-off energies were typically 5% under the measured ones (in Carrier and Wei, arXiv:cond-mat/0403409), while its gaps are usually too narrow, and its spin splittings have had only one test against measurement (Sakano et al., arXiv:1205.3005)."}, "notes": ["The bands, and so the gap, were made self-consistent with spin–orbit coupling, with no atom moved.", "Coordinates of k are in the reciprocal axes of the conventional cell.", "The remaining notes are on the crystal's structure and ground state.", "The gap in r²SCAN is typically 20 to 30% too narrow, by our tests.", "With spin–orbit coupling a gap in r²SCAN is usually too narrow, so it needn't be nearer the real one than the gap without."], "structure": {"cell": {"a": 5.646, "c": 4.325}, "sites": [["Pb", "2c", 0.5, 0, 0], ["Zr", "1a", 0, 0, 0.4383], ["Ti", "1b", 0.5, 0.5, 0.4484], ["O", "1a", 0, 0, 0.8945], ["O", "1b", 0.5, 0.5, 0.8512], ["O", "4d", 0.2583, 0.2583, 0.3533]], "relaxed_in": "r²SCAN", "starting_structure": "a calculated one from the Materials Project"}, "values": {"r²SCAN_gap_without_the_coupling_eV": 2.8, "r²SCAN_gap_with_the_coupling_eV": 2.62, "valence_top_at": "near k = (0.5, 0.48, 0)", "conduction_bottom_at": "near k = (0.02, 0, 0.5)", "valence_spin_splitting_meV": 1, "valence_spin_splitting_coefficient_α_eV_Å": 0.07, "conduction_spin_splitting_meV": 18, "conduction_spin_splitting_coefficient_α_eV_Å": 0.41}, "ground_state": {"method": "r²SCAN", "program": "dft", "energy_above_hull_meV_per_atom": 21, "magnetic_order": "none"}, "notes_on_the_results": {"notes": ["Without the coupling, neither edge is a threefold level that lies clear of the other bands, so no split-off energy is given.", "Spins at the valence edge: the band's two branches lie 1.1 meV apart. The edge lies 0.023 Å⁻¹ from M, where time reversal makes them meet, and under 1 meV higher than the band there. Near M they part by 2αk, with a linear coefficient α of 0.07 eV Å across [0 0 1] and next to nothing along it. The two branches carry next to no spin. What they have is about 3% of a full spin, and its share on one axis, 60%, doesn't count.", "Spins at the conduction edge: the band's two branches lie 18 meV apart. The edge lies 0.023 Å⁻¹ from Z, where time reversal makes them meet, and 4.7 meV lower than the band there. Near Z they part by 2αk, with a linear coefficient α of 0.41 eV Å across [0 0 1] and next to nothing along it. The spins circle round the point at right angles to k, in Rashba's pattern. Their component along any one axis makes up at most 50% of their squared length, with each direction of k weighted by its splitting squared. By the same measure, Rashba's pattern makes up 100%.", "The remaining notes are on the crystal's structure and ground state.", "The crystal's relaxation began in space group P1 with 10 atoms in the primitive cell, and ended within 0.03 Å of the higher symmetry of space group P4mm."]}, "run_times": {"this_property": ["r²SCAN+SOC single point with band energies (10 atoms, 64 k-points, with a search for the band edges over many further k-points): 21 s on 16 vCPUs (AMD EPYC)."]}}